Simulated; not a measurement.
{"formula": "La5Pd2Pt5", "space_group": "C2/m", "property": "plasma frequency and Fermi velocity", "method": {"name": "r²SCAN", "program": "The DFT code and BoltzTraP2 26.3.1", "known_error": "In our tests on 28 metals, its plasma frequencies missed the measured ones by 13% in the median and were mostly too high, most of all in the magnets Fe and FeSn, at 1.7 and 2.6 times the measured."}, "notes": ["BoltzTraP2 interpolated the bands from 1574 irreducible k-points. The sums over the Fermi surface are at 300 K, without spin–orbit coupling. The plasma frequency is Drude's, unscreened. All electrons are taken to have one mean free path λ, which isn't calculated. Correlations that make electrons heavier are left out."], "values": {"plasma_frequency_eV": 2.92, "rms_fermi_velocity_1e5_m_per_s": 3.63, "resistivity_times_mean_free_path_1e-16_ohm_m2": 22.8, "lowest_plasma_frequency_eV": 2.64, "highest_plasma_frequency_eV": 3.14, "resistivity_times_mean_free_path_along_best_axis_1e-16_ohm_m2": 20.6, "resistivity_times_mean_free_path_along_worst_axis_1e-16_ohm_m2": 28.3}, "structure": {"cell": {"a": 15.533, "b": 4.097, "c": 11.442, "beta": 128.02}, "sites": [["La", "2a", 0, 0, 0], ["La", "4i", 0.1019, 0, 0.4176], ["La", "4i", 0.1957, 0, 0.8228], ["Pd", "4i", 0.3635, 0, 0.7486], ["Pt", "2d", 0, 0.5, 0.5], ["Pt", "4i", 0.2774, 0, 0.3417], ["Pt", "4i", 0.4188, 0, 0.1244]], "relaxed_in": "r²SCAN", "starting_structure": "a calculated one from the Alexandria database"}, "ground_state": {"method": "r²SCAN", "program": "dft", "energy_above_hull_meV_per_atom": 45, "magnetic_order": "none"}, "notes_on_the_results": {"notes": ["The plasma frequency is 3.14 eV along b, 2.96 at 13° from the normal to the bc plane and 2.64 at 13° from c, with a root mean square of 2.92. On their own k-mesh, these sums have 0.59 states per eV and atom at the Fermi level.", "The resistivity times λ is 20.6 × 10⁻¹⁶ Ω m² along b, 21.0 at 2° from the normal to the bc plane and 28.3 at 2° from c, with a harmonic mean of 22.8."]}, "run_times": {"this_property": ["r²SCAN single point with band energies, 8 runs (12 atoms, 180 k-points): from 17 s (bands at 205 k-points) to 1.8 min (bands at 787 k-points) on 16 vCPUs, summing to 6.3 min.", "BoltzTraP2, band interpolation and Boltzmann transport, 4 runs (12 atoms, 7 bands): from 4 s (205 irreducible k-points) to 16 s (1,574 irreducible k-points) on 4 vCPUs, summing to 30 s.", "Together these used 1.7 vCPU-hours."]}}